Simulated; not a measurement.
{"material": "amorphous SiO₂/largely crystalline HfO₂ with an oxide layer of 75% Sr and 25% Ca", "family": "dipole layers between amorphous silica and largely crystalline hafnia", "design": {"dopant": "Sr", "codopant": "Ca", "share": 25}, "added_cations_1e14_per_cm2": {"Ca": 1.81, "Sr": 5.44}, "method": "Learned potentials made this structure. NEP89 quenched the two films, and PET-MAD relaxed them, and then, with every mass set to 25 u, melted the middle of the stack at 5000 K, held it at 3200 K for 4.5 ps, cooled it to 1400 K in 9 ps and then to 100 K, and relaxed it. r²SCAN at 500 eV (PAW, Γ point, dipole correction) then relaxed it for up to 12 steps, towards 0.12 eV/Å. Atoms tagged 0 stayed where the potentials put them, and those tagged 2 moved as one body. The undoped stacks' and crystalline oxides' values were calculated beforehand in the DFT code, with the same PAW files. A threshold shift is the vacuum step of a blank, which is the same stack with a layer of HfO₂, less this stack's.", "check_against_measurements": "This method missed its check: for six elements, differences between mean shifts were 0.32 V off, where 0.25 was allowed and predicting no change gives 0.44. That supports a large change's direction, and not its size. The other quantities are unchecked. No measured shift was compared for Ca. Measured with Sr alone, in other stacks: the most negative of five caps of unknown dose (Kirsch et al., Applied Physics Letters, 2008), whose shifts were 0.25 to 0.6 V in size (Sivasubramani et al., VLSI Symposium 2007).", "limits": "There is no silicon channel, gate metal or fixed charge, and the layer was put at the interface by hand. The potentials have no explicit long-range electrostatics. PET-MAD's energies favour large dipoles more than r²SCAN's do, so it probably exaggerates differences between layers. The slab's free faces can set its gap. The melt's height is fixed by an assumed volume for each oxide, which the added thickness mostly repeats.", "note": "This is one small glass. Its step scatters from glass to glass by 0.6 to 1.2 V, depending on the layer, so only the mean of many is a prediction. A state's shares are as the DFT code divides it among the atoms, and another division would give other shares.", "zero_of_the_shifts": "The blank only adds HfO₂ to HfO₂, which should shift nothing, yet its vacuum step lies 0.26 ± 0.05 V from that of the stack with no layer, for an unknown cause. So the zero of these shifts is unsure by about that much, and those from the blank were mostly more negative than the measured ones.", "threshold_shift_of_all_cells_V": {"mean": -1.085, "standard_error": 0.088, "cells": 127, "mean_from_the_stack_with_no_layer": -0.816}, "r2SCAN": {"vacuum_step_hafnia_less_silica_eV": 0.018, "slab_gap_eV": 3.481, "highest_filled_state_shares": {"Si": 0.0, "O": 0.91, "Hf": 0.0, "Sr": 0.07, "Ca": 0.01}, "lowest_empty_state_shares": {"Si": 0.23, "O": 0.68, "Hf": 0.03, "Sr": 0.06, "Ca": 0.01}, "threshold_shift_V": -1.634, "largest_force_left_eV_per_angstrom": 0.405, "dopants": {"Ca": {"effective_coordination_number": 5.39, "oxygen_bond_angstrom": 2.369, "share_of_its_oxygens_on_Si": 0.27, "share_of_its_oxygens_on_Hf": 0.64}, "Sr": {"effective_coordination_number": 5.36, "oxygen_bond_angstrom": 2.546, "share_of_its_oxygens_on_Si": 0.41, "share_of_its_oxygens_on_Hf": 0.59}}, "Si_O_Si_bridges": 45, "oxygens_on_one_Si": 6, "O_O_bonds": 0}, "structure_from_the_learned_potentials": {"cell_angstrom": [10.5, 10.5, 29.0], "elements": "Si O Si O O O O O O Si O O O O Si Si O Si O Si O O O O Si O Si Si O O Si O O Si Si Si O O O Si O Si O O O Si Si Si Si O O O O O O O O O O O Si Si O O Si O O Si O O O O Hf O O O O O O O O O O O Hf Hf Hf O Hf O O O O O Hf Hf O O Hf O Hf O O O Hf O O O O Hf Hf O O Hf O O O O Hf Hf O O Hf Hf O O Hf O O Hf O O O Hf Hf O O O Hf O Hf O Hf O O Sr Ca O O Sr O Sr O O O Ca O Sr Sr Sr", "tags": "1110101011001010111000011000011000001001101011011110011011100010000111001111212221121112122211122121222212112221222121112112111221111221122122221111111111111111", "positions_angstrom": [[6.674, 9.167, 10.919], [0.677, 0.293, 10.451], [2.462, 9.418, 14.084], [9.895, 1.526, 6.245], [1.358, 2.744, 10.598], [2.95, 8.216, 5.522], [2.632, 7.947, 14.816], [3.954, 6.67, 8.947], [7.425, 3.772, 10.449], [5.38, 0.208, 13.416], [7.539, 0.433, 5.476], [5.524, 9.154, 5.447], [2.779, 0.928, 11.672], [8.316, 4.594, 7.888], [7.132, 4.13, 12.04], [4.426, 3.384, 8.77], [1.375, 6.668, 11.934], [7.203, 4.649, 9.062], [0.775, 2.189, 13.209], [0.412, 2.685, 6.787], [1.203, 8.597, 7.434], [1.874, 0.763, 8.412], [1.94, 2.366, 6.371], [7.203, 6.171, 9.661], [8.065, 6.535, 10.994], [10.326, 4.081, 6.222], [7.068, 9.426, 5.918], [8.041, 10.284, 8.517], [0.317, 2.795, 8.416], [5.462, 8.495, 10.099], [0.56, 6.685, 10.585], [9.375, 7.399, 7.468], [2.1, 6.208, 7.017], [9.219, 7.242, 5.85], [4.06, 9.236, 6.177], [2.875, 1.327, 7.222], [6.325, 0.452, 14.662], [3.12, 4.274, 8.442], [8.546, 5.795, 5.525], [4.537, 2.919, 11.893], [7.514, 5.714, 12.299], [1.636, 7.568, 6.244], [7.674, 4.572, 16.048], [5.764, 4.244, 8.417], [7.8, 3.2, 13.115], [1.86, 2.267, 12.069], [8.265, 1.59, 6.353], [4.112, 8.314, 9.221], [2.03, 10.057, 11.125], [4.503, 2.819, 10.295], [7.506, 10.242, 10.029], [0.289, 7.352, 5.318], [3.415, 0.221, 6.178], [1.72, 9.324, 12.566], [2.943, 9.094, 10.133], [9.588, 9.929, 8.181], [9.577, 6.032, 10.833], [3.065, 3.352, 12.492], [6.116, 9.839, 12.257], [7.849, 1.303, 7.932], [10.303, 8.498, 8.231], [2.657, 5.803, 8.491], [1.4, 5.854, 9.475], [7.112, 9.356, 7.55], [8.732, 4.411, 6.344], [4.313, 8.902, 7.728], [8.168, 8.371, 5.316], [0.968, 1.661, 9.447], [1.516, 10.345, 14.991], [0.123, 8.082, 9.78], [4.19, 2.051, 7.868], [7.878, 3.098, 5.851], [4.221, 9.768, 18.244], [1.096, 4.043, 15.984], [0.903, 5.846, 19.918], [5.836, 3.616, 19.154], [0.744, 4.219, 23.683], [7.901, 6.674, 17.873], [4.245, 4.22, 23.683], [0.745, 9.468, 23.684], [9.497, 1.81, 21.674], [5.217, 8.588, 16.746], [9.428, 4.09, 18.344], [7.745, 9.467, 23.683], [6.293, 7.16, 19.461], [3.918, 7.141, 16.366], [4.216, 4.348, 18.218], [4.246, 9.468, 23.683], [2.643, 7.03, 19.502], [5.996, 9.785, 21.864], [5.994, 1.812, 21.674], [9.496, 9.785, 21.863], [9.298, 0.05, 17.773], [0.11, 8.375, 19.214], [0.937, 4.571, 17.848], [2.494, 8.318, 23.254], [4.242, 7.028, 23.621], [2.717, 8.307, 17.855], [9.496, 3.068, 23.256], [0.022, 6.342, 17.508], [4.246, 5.653, 22.153], [7.748, 4.219, 23.684], [7.748, 7.026, 23.624], [4.247, 1.778, 23.63], [9.494, 6.714, 19.252], [2.495, 4.537, 21.865], [9.269, 1.852, 15.541], [4.578, 8.335, 19.62], [9.496, 4.532, 21.861], [5.996, 3.068, 23.257], [9.496, 8.317, 23.254], [7.784, 0.632, 20.078], [0.746, 7.026, 23.627], [4.247, 0.406, 22.158], [2.49, 7.064, 21.67], [4.152, 5.814, 20.014], [0.746, 1.777, 23.629], [0.666, 0.455, 20.061], [7.472, 4.579, 18.016], [9.391, 9.882, 19.64], [2.497, 1.815, 21.675], [4.214, 0.773, 19.94], [9.386, 2.035, 17.444], [2.496, 3.07, 23.258], [4.21, 3.234, 16.608], [0.806, 2.282, 17.974], [2.206, 1.603, 19.421], [5.997, 4.536, 21.865], [5.996, 7.061, 21.672], [6.182, 1.634, 19.437], [7.659, 5.655, 20.039], [2.575, 3.56, 19.088], [5.118, 1.701, 12.764], [7.747, 0.403, 22.156], [0.745, 5.655, 22.154], [7.454, 2.392, 17.831], [7.941, 8.386, 19.675], [7.746, 1.776, 23.626], [0.747, 0.405, 22.157], [5.514, 5.966, 17.776], [7.748, 5.652, 22.154], [9.499, 7.061, 21.672], [5.996, 8.318, 23.253], [2.497, 9.789, 21.866], [2.78, 0.591, 17.79], [7.235, 6.874, 15.49], [7.314, 10.022, 16.449], [4.811, 6.206, 14.936], [2.785, 5.812, 17.684], [9.708, 0.132, 13.871], [7.811, 8.088, 11.34], [9.802, 3.891, 14.368], [8.809, 8.84, 15.284], [5.858, 0.353, 17.963], [3.97, 10.01, 13.826], [2.223, 2.017, 16.038], [5.474, 4.196, 12.273], [0.413, 8.644, 16.674], [3.272, 5.975, 13.106], [6.244, 2.866, 15.197]]}, "structure_after_r2SCAN": {"cell_angstrom": [10.5, 10.5, 29.0], "elements": "Si O Si O O O O O O Si O O O O Si Si O Si O Si O O O O Si O Si Si O O Si O O Si Si Si O O O Si O Si O O O Si Si Si Si O O O O O O O O O O O Si Si O O Si O O Si O O O O Hf O O O O O O O O O O O Hf Hf Hf O Hf O O O O O Hf Hf O O Hf O Hf O O O Hf O O O O Hf Hf O O Hf O O O O Hf Hf O O Hf Hf O O Hf O O Hf O O O Hf Hf O O O Hf O Hf O Hf O O Sr Ca O O Sr O Sr O O O Ca O Sr Sr Sr", "tags": "1110101011001010111000011000011000001001101011011110011011100010000111001111212221121112122211122121222212112221222121112112111221111221122122221111111111111111", "positions_angstrom": [[6.707, 9.052, 10.904], [0.681, 0.382, 10.445], [2.5, 9.568, 13.858], [9.895, 1.526, 6.245], [1.54, 2.817, 10.494], [2.95, 8.216, 5.522], [2.534, 8.16, 14.678], [3.954, 6.67, 8.947], [7.562, 3.616, 10.314], [5.496, 0.177, 13.345], [7.539, 0.433, 5.476], [5.524, 9.154, 5.447], [2.818, 0.956, 11.619], [8.316, 4.594, 7.888], [7.374, 3.892, 11.924], [4.426, 3.384, 8.77], [0.971, 6.518, 12.068], [7.201, 4.584, 9.045], [0.894, 2.466, 13.09], [0.412, 2.685, 6.787], [1.203, 8.597, 7.434], [1.874, 0.763, 8.412], [1.94, 2.366, 6.371], [7.043, 6.053, 9.728], [8.074, 6.403, 10.924], [10.326, 4.081, 6.222], [7.068, 9.426, 5.918], [8.041, 10.284, 8.517], [0.317, 2.795, 8.416], [5.507, 8.457, 10.033], [0.485, 6.669, 10.567], [9.375, 7.399, 7.468], [2.1, 6.208, 7.017], [9.219, 7.242, 5.85], [4.06, 9.236, 6.177], [2.875, 1.327, 7.222], [6.533, 0.457, 14.495], [3.12, 4.274, 8.442], [8.546, 5.795, 5.525], [4.706, 2.919, 11.867], [7.873, 5.455, 12.255], [1.636, 7.568, 6.244], [7.689, 4.9, 15.434], [5.764, 4.244, 8.417], [8.105, 2.859, 12.849], [2.006, 2.364, 11.985], [8.265, 1.59, 6.353], [4.136, 8.298, 9.205], [2.076, 10.108, 11.014], [4.569, 2.834, 10.275], [7.573, 10.134, 10.043], [0.289, 7.352, 5.318], [3.415, 0.221, 6.178], [1.862, 9.239, 12.356], [2.98, 9.157, 10.016], [9.588, 9.929, 8.181], [9.514, 5.976, 10.392], [3.253, 3.365, 12.471], [6.143, 9.692, 12.237], [7.849, 1.303, 7.932], [10.303, 8.498, 8.231], [2.657, 5.803, 8.491], [1.481, 5.909, 9.547], [7.112, 9.356, 7.55], [8.732, 4.411, 6.344], [4.313, 8.902, 7.728], [8.168, 8.371, 5.316], [1.011, 1.706, 9.439], [1.552, 10.651, 14.555], [0.152, 8.118, 9.784], [4.19, 2.051, 7.868], [7.878, 3.098, 5.851], [4.338, 10.253, 17.77], [1.356, 4.621, 15.321], [1.002, 6.25, 19.302], [5.909, 4.052, 18.586], [0.849, 4.698, 23.07], [8.016, 7.093, 17.162], [4.35, 4.699, 23.071], [0.85, 9.948, 23.071], [9.602, 2.289, 21.061], [5.508, 8.89, 16.589], [9.535, 4.58, 17.781], [7.85, 9.946, 23.07], [6.296, 7.627, 18.83], [4.159, 7.549, 15.995], [4.299, 4.741, 17.658], [4.351, 9.947, 23.071], [2.692, 7.497, 18.944], [6.101, 10.264, 21.251], [6.099, 2.291, 21.062], [9.601, 10.264, 21.25], [9.472, 0.382, 17.236], [0.257, 8.722, 18.68], [1.073, 5.02, 17.251], [2.599, 8.797, 22.642], [4.347, 7.507, 23.008], [2.87, 8.784, 17.364], [9.601, 3.547, 22.644], [0.132, 6.739, 16.887], [4.351, 6.132, 21.541], [7.852, 4.698, 23.072], [7.853, 7.505, 23.011], [4.352, 2.257, 23.018], [9.561, 7.078, 18.599], [2.6, 5.016, 21.252], [9.475, 2.352, 15.273], [4.661, 8.863, 19.19], [9.601, 5.011, 21.248], [6.101, 3.547, 22.644], [9.601, 8.796, 22.642], [7.932, 1.071, 19.442], [0.85, 7.505, 23.015], [4.352, 0.885, 21.545], [2.595, 7.543, 21.057], [4.276, 6.322, 19.401], [0.851, 2.256, 23.017], [0.753, 0.93, 19.433], [7.541, 5.046, 17.393], [9.531, 10.214, 19.096], [2.602, 2.294, 21.063], [4.323, 1.246, 19.356], [9.508, 2.399, 17.151], [2.6, 3.549, 22.646], [4.261, 3.65, 16.039], [0.954, 2.822, 17.367], [2.32, 2.068, 18.829], [6.102, 5.014, 21.253], [6.101, 7.54, 21.059], [6.306, 2.095, 18.863], [7.726, 6.149, 19.404], [2.681, 4.021, 18.568], [5.239, 1.613, 12.606], [7.852, 0.882, 21.544], [0.85, 6.134, 21.541], [7.579, 2.881, 17.346], [8.01, 8.835, 18.948], [7.85, 2.255, 23.013], [0.852, 0.884, 21.544], [5.609, 6.323, 17.2], [7.853, 6.131, 21.542], [9.604, 7.54, 21.059], [6.1, 8.797, 22.641], [2.602, 10.268, 21.254], [2.882, 1.044, 17.218], [7.375, 7.171, 14.644], [7.513, 9.967, 16.315], [4.879, 6.777, 14.404], [2.9, 6.249, 17.127], [9.523, 0.627, 13.554], [7.774, 7.916, 11.385], [9.813, 4.334, 13.994], [8.916, 9.14, 14.793], [5.923, 0.911, 17.312], [4.067, 10.074, 13.806], [2.178, 2.348, 15.411], [5.77, 4.066, 12.259], [0.509, 8.995, 16.136], [2.736, 5.841, 13.555], [6.411, 2.838, 15.074]]}, "run_times": ["melt and quench of 2 cells with the learned potential PET-MAD, 64 runs (160 atoms): 2,532 to 5,174 s each on 4 vCPUs (AMD EPYC, Intel Xeon).", "r²SCAN relaxation, 127 runs (160 atoms): 103 to 1,049 s each on 16 vCPUs (AMD EPYC, Intel Xeon).", "HSE06 single point, 4 runs (160 atoms): 415 to 643 s each on 16 vCPUs (AMD EPYC)."]}